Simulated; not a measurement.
{"formula": "Mg2SbN3", "space_group": "Cmc2_1", "property": "point defect", "of": {"defect": "W on Sb's site"}, "method": {"name": "DD-RSH-CAM supercell at one k-point, with the atoms held where r²SCAN left them after a search in PBEsol, and corrected for its size", "program": "VASP 6.6.1, with our DFT code for the band gap and the permittivities, and pydefect 0.10.1 for the correction", "known_error": "Seventeen donors' levels were 0.19 eV from measured ones on average, but the six deeper than 0.1 eV were 0.4 off and the worst 1.7."}, "notes": ["Charges from +1 to −1 were calculated, in a supercell of 72 atoms whose images lie 10.3 Å apart. There, at one mean-value k-point, away from Γ, VASP relaxed eleven defect structures with PBEsol, and then, with r²SCAN, the best at each charge that the defect held. A relaxation stops, often at its first step in the second functional, once it is predicted to gain under 4 meV more in the first or 8 meV in the second, and that gain is counted. One that runs out of steps may have up to 50 meV left. The size correction (after Kumagai and Oba) uses a static permittivity of 8.1 to 10.4 by axis.", "Only the nearest neighbours are listed, so longer bonds may be left out.", "Spin–orbit coupling is left out, though it is strong in the 5d shell of W, so any level or spin that involves that shell is less sure.", "The remaining notes are on the crystal's structure and ground state.", "The gap in r²SCAN is typically 20 to 30% too narrow, by our tests."], "caution": "Some of these results are doubtful; see the notes after them.", "values": {"host_band_gap_eV": 3.33, "stable_charges": [1, 0], "further_charges_may_be_stable": true, "transition_levels": [{"charges": "+1/0", "above_valence_band_eV": 3.14, "below_conduction_band_eV": 0.19}]}, "structure": {"cell": {"a": 10.257, "b": 5.897, "c": 5.357}, "sites": [["Mg", "8b", 0.1703, 0.1622, 0], ["Sb", "4a", 0, 0.3244, 0.4942], ["N", "4a", 0, 0.347, 0.8752], ["N", "8b", 0.1606, 0.1745, 0.3893]], "relaxed_in": "r²SCAN", "starting_structure": "a calculated one from the Materials Project"}, "ground_state": {"method": "r²SCAN", "program": "our DFT code", "energy_above_hull_meV_per_atom": 0, "magnetic_order": "none"}, "notes_on_the_results": {"notes": ["VASP then ran DD-RSH-CAM on four of the defect's structures and on the perfect cell, with the atoms held. Those are the states that were stable in r²SCAN or might become so, with any other spin that lay lowest in PBEsol but that neither of the two could hold, and the hybrid hasn't tested any other charge. The valence-band top is the perfect cell's highest level, moved by r²SCAN's step from its k-point to the true top, and the gap of 3.3 eV is DD-RSH-CAM's by our DFT code. These values leave out spin–orbit coupling, which hardly changes the ground state's gap. DD-RSH-CAM's share of exact exchange falls from 100% at short range to 20% at long range, which is the inverse of the crystal's electronic permittivity, and is half way between at 0.4 Å.", "As the Fermi level rises through the gap, the defect's charge goes from +1 to 0. (+1/0) lies 3.14 eV above the valence-band top and 0.19 eV below the conduction-band bottom. No negative state was found to be stable in the gap (but no starting structure put a second electron into the first one's distortion).", "Counting from the valence-band top, the study from r²SCAN's energies, in HSE06's gap of 2.7 eV, has (+1/0) at 2.51 eV. That puts (+1/0) 0.19 eV below HSE06's conduction-band bottom. That study's energy at a charge of 0 isn't plain r²SCAN's, whose self-interaction tends to spread a carrier. The trapped electron's energy is taken from its orbital, as calculated in the same structure without that carrier.", "At a charge of +1, it has 4 N at 1.84 to 1.92 Å, where Sb had 4 N at 1.95 to 2.05 Å. At a charge of 0, with one unpaired electron and 75% of the atoms' spin on one W, it has 4 N at 1.86 to 2.00 Å, where Sb had 4 N at 1.95 to 2.05 Å.", "At a charge of 0, DD-RSH-CAM leaves a force of 0.8 eV/Å, net of any in the perfect cell, on an atom, so that state might gain up to some tenths of an eV by relaxing.", "Where W has a partly filled d or f shell, its levels are less sure, since its structures and spins come from semilocal functionals, and a hybrid too can misplace such a shell. At a charge of −1 the extra electrons spread widely from each of the search's usual starting structures that settled in PBEsol, whose conduction band lies too low. So four distorted starting structures were relaxed again at a k-point where that band lies 0.64 eV higher. The lowest structure that kept those electrons localised was relaxed in r²SCAN at the usual k-point, and kept them there too.", "The remaining notes are on the crystal's structure and ground state.", "An estimate puts this formula's other structure higher. It rests on a stored DFT result in our DFT code's r²SCAN+rVV10, shifted by a fit to the scale of our DFT code's r²SCAN. Only the shift depends on a structure that a learned potential relaxed."]}, "run_times": {"this_property": ["Our DFT code, r²SCAN DFPT permittivity and Born charges with their ground state (12 atoms, 96 k-points, further k-points of its own for the field's response): 35 s on 16 vCPUs (AMD EPYC).", "Our DFT code, RPA@r²SCAN dielectric matrix at one q-point with its ground state (12 atoms, 4 k-points, 676 empty bands, 150 eV screening cutoff): 12 s on 16 vCPUs (AMD EPYC).", "Our DFT code, DD-RSH-CAM single point (12 atoms, 64 k-points): 44 s on 16 vCPUs (AMD EPYC).", "Our DFT code, DD-RSH-CAM's screened stand-in single point with band energies (12 atoms, 64 k-points, bands at 2 k-points): 58 s on 16 vCPUs (AMD EPYC).", "Our DFT code, r²SCAN single point (12 atoms, 72 k-points): 8 s on 4 vCPUs (AMD EPYC).", "Our DFT code, HSE06 single point with band energies (12 atoms, 64 k-points, bands at 2 k-points): 38 s on 16 vCPUs (AMD EPYC).", "Our DFT code, r²SCAN single point with band energies (12 atoms, 150 k-points, bands at 4 k-points): 11 s on 4 vCPUs (AMD EPYC).", "Our DFT code, r²SCAN DFPT Γ-point phonons, permittivity and Born charges with their ground state (12 atoms, 96 k-points, further k-points of its own for the field's response): 3.0 min on 4 vCPUs (Intel Xeon Platinum 8488C).", "pydefect, finite-size charge corrections, 19 runs: 2 to 3 s each on 4 vCPUs (AMD EPYC), summing to 43 s.", "Its runs, timed or not, include those on the perfect crystal, and the semilocal search for the defect's structures."]}}